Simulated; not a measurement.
{"formula": "Mg31ZnO32", "space_group": "Pm-3m", "property": "thermal expansion", "method": {"name": "the quasi-harmonic approximation to first order (Grüneisen's relation), by finite displacements in r²SCAN", "program": "The DFT code for the forces and stresses, with our own scripts for the phonons and their sums", "known_error": "In our test of r²SCAN on 31 insulators without moments, mostly simple and all bonded in three dimensions, the mean coefficient near 300 K was typically 9% from the measured one, and nine in ten were within 20%."}, "notes": ["The phonons are frozen waves at one special wavevector, in a supercell of 128 atoms, with the crystal pulled and pushed by up to 0.8%.", "The modes and the stiffness are kept as at 0 K, so above 300 K a real crystal's coefficient usually rises further than these do.", "The full quasi-harmonic approximation, which lets the crystal soften as it swells and here, as a simplification, takes each frequency as a straight line in the strain, tends to overshoot in insulators.", "In our test, a finer set of wavevectors typically moved the Grüneisen parameter of a group of modes by under 0.1, but by up to 0.4, and its mean frequency by up to 6%.", "The listed modes are at the volume of 0 K, and their Grüneisen parameters are for pressure from all sides. A single mode's is less sure than a group's, above all at a low frequency.", "Left out are defects, melting and other changes of phase, and any anharmonicity beyond the modes' shift with strain.", "A mean coefficient is over the directions, and at one temperature unless a range is named. The bulk moduli are Reuss's bound. Those at 0 and 300 K are the static lattice's at those temperatures' volumes, so they have only the softening that comes from swelling. The modes are grouped by frequency, and their Grüneisen parameters are weighted by heat capacity. Those, the thermal pressures and any compliances are at the volume of 0 K with zero-point motion, and the mean coefficient is the thermal pressure over three times the modulus there.", "The remaining notes are on the crystal's structure and ground state.", "The gap in r²SCAN is typically 20 to 30% too narrow, by our tests."], "values": {"mean_linear_expansion_at_300_K_1e-6_per_K": 10.8, "mean_linear_expansion_by_temperature_1e-6_per_K": {"100 K": 2.6, "200 K": 8.0, "300 K": 10.8, "400 K": 12.1, "500 K": 12.8, "700 K": 13.5, "1000 K": 13.9, "1300 K": 14.0}, "mean_linear_expansion_from_300_to_1000_K_1e-6_per_K": 13.1, "fully_quasi_harmonic_expansion_at_300_K_1e-6_per_K": 11.3, "mean_gruneisen_parameter_at_300_K": 1.59, "mean_frequency_by_third_of_the_modes_cm-1": {"lowest": 266, "middle": 393, "highest": 515}, "gruneisen_parameter_by_third_of_the_modes": {"lowest": 1.5, "middle": 2.0, "highest": 1.2}, "part_of_mean_expansion_by_third_of_the_modes_1e-6_per_K": {"lowest": 4.0, "middle": 4.5, "highest": 2.2}, "thermal_pressure_at_300_K_MPa_per_K": 5.2, "zero_point_swelling_percent_of_volume": 1.15, "volume_at_300_K_Å3_per_atom": 9.46, "density_at_300_K_g_per_cm3": 3.65, "static_bulk_modulus_GPa": 168, "bulk_modulus_at_0_K_GPa": 161, "bulk_modulus_at_300_K_GPa": 159, "heat_capacity_at_constant_pressure_at_300_K_J_per_K_mol_atoms": 18.9, "specific_heat_at_300_K_J_per_g_K": 0.908, "calculated_wavevectors": [{"at": "R", "modes_as_cm-1_and_gruneisen_parameter": [[148, 1.9], [148, 1.9], [148, 1.9], [175, 1.93], [175, 1.93], [180, 1.87], [180, 1.87], [180, 1.87], [181, 1.87], [181, 1.87], [181, 1.87], [181, 1.86], [181, 1.86], [181, 1.86], [181, 1.86], [181, 1.86], [217, 1.61], [217, 1.61], [217, 1.61], [276, 1.25], [276, 1.25], [276, 1.25], [278, 1.17], [278, 1.17], [279, 1.25], [279, 1.25], [279, 1.25], [280, 1.26], [280, 1.26], [280, 1.26], [280, 1.26], [280, 1.24], [280, 1.24], [280, 1.24], [281, 1.26], [281, 1.26], [281, 1.26], [281, 1.25], [281, 1.25], [282, 1.25], [304, 1.39], [304, 1.39], [304, 1.39], [321, 1.44], [321, 1.44], [321, 1.44], [323, 1.63], [323, 1.63], [325, 1.57], [325, 1.57], [325, 1.57], [325, 1.25], [325, 1.25], [325, 1.25], [326, 1.62], [326, 1.62], [326, 1.62], [326, 1.62], [326, 1.61], [326, 1.61], [326, 1.61], [326, 1.61], [326, 1.61], [326, 1.49], [326, 1.49], [326, 1.49], [327, 1.24], [327, 1.24], [327, 1.24], [327, 1.03], [330, 1.07], [334, 1.53], [371, 2.19], [371, 2.19], [371, 2.19], [379, 2.26], [379, 2.26], [379, 2.26], [379, 2.35], [379, 2.35], [380, 2.24], [380, 2.24], [380, 2.24], [380, 2.27], [380, 2.27], [380, 2.27], [381, 2.25], [381, 2.25], [400, 2.05], [400, 2.05], [400, 2.05], [401, 2.07], [401, 2.07], [401, 2.07], [402, 2.23], [402, 2.23], [403, 2.07], [403, 2.07], [403, 2.07], [404, 2.09], [404, 2.06], [404, 2.06], [404, 2.06], [404, 2.07], [404, 2.07], [404, 2.07], [404, 2.06], [404, 2.06], [404, 2.06], [404, 2.06], [405, 2.06], [405, 2.06], [411, 1.63], [411, 1.63], [411, 1.63], [429, 2.18], [429, 2.18], [429, 2.04], [430, 2.01], [430, 2.01], [430, 2.01], [430, 2.01], [430, 2.01], [430, 2.01], [430, 2.0], [430, 2.0], [430, 2.0], [430, 1.99], [430, 1.99], [431, 2.01], [431, 2.01], [431, 2.01], [431, 1.98], [431, 1.98], [431, 1.98], [431, 2.01], [441, 1.43], [441, 1.43], [441, 1.43], [447, 1.03], [447, 1.03], [447, 1.03], [447, 1.03], [447, 1.03], [447, 1.03], [448, 1.04], [448, 1.04], [448, 1.04], [449, 0.95], [449, 0.95], [449, 1.0], [449, 1.02], [449, 1.02], [449, 1.02], [450, 1.03], [450, 1.03], [450, 1.02], [450, 1.02], [450, 1.02], [455, 0.98], [547, 1.14], [547, 1.14], [547, 1.14], [554, 1.04], [554, 1.04], [554, 1.04], [558, 1.05], [558, 1.05], [558, 1.05], [558, 1.04], [558, 1.04], [558, 1.04], [558, 1.05], [558, 1.05], [558, 1.05], [558, 1.05], [558, 1.05], [558, 1.05], [558, 1.05], [558, 1.05], [558, 1.05], [558, 1.05], [559, 1.05], [565, 1.16], [669, 1.04], [669, 1.04], [669, 1.04], [675, 1.02], [675, 1.02], [675, 1.02], [677, 1.02], [678, 1.05]]}]}, "structure": {"cell": {"a": 8.413}, "sites": [["Mg", "1a", 0, 0, 0], ["Mg", "3c", 0, 0.5, 0.5], ["Mg", "3d", 0.5, 0, 0], ["Mg", "12i", 0, 0.2501, 0.2501], ["Mg", "12j", 0.5, 0.2501, 0.2501], ["Zn", "1b", 0.5, 0.5, 0.5], ["O", "6e", 0.2499, 0, 0], ["O", "6f", 0.2472, 0.5, 0.5], ["O", "8g", 0.2502, 0.2502, 0.2502], ["O", "12h", 0.2498, 0.5, 0]], "relaxed_in": "r²SCAN", "starting_structure": "a guess, made by putting other elements into another crystal's structure, and relaxing or resizing it with learned potentials"}, "ground_state": {"method": "r²SCAN", "program": "dft", "energy_above_hull_meV_per_atom": 3, "magnetic_order": "none"}, "notes_on_the_results": {"notes": ["The wavevectors were chosen by the learned potentials PET-OMAD and PET-MAD, which give 11.6 and 11.6 × 10⁻⁶/K for the mean coefficient at 300 K, on structures that the potentials relaxed and DFT didn't. In our tests on smaller cells such a set typically missed a denser one's mean coefficient by 1%, and one time in ten by 4%.", "No mode at these wavevectors has a negative Grüneisen parameter.", "In DFT the crystal has no imaginary mode at the wavevectors that were calculated for these numbers, near the volume that zero-point motion gives it. It is stable throughout the zone in the learned potentials PET-OMAD, PET-MAD and PET-OMat, on structures that the potentials relaxed and DFT didn't.", "A separate calculation of its harmonic spectrum, by frozen waves, found no imaginary mode at its own wavevectors."]}, "run_times": {"this_property": ["The learned potential PET-OMAD, relaxation, and quasi-harmonic phonons in supercells (64-atom unit cell): 4.3 min on 16 vCPUs (Intel Xeon).", "The learned potential PET-MAD, relaxation, and quasi-harmonic phonons in supercells (64-atom unit cell): 8.7 min on 16 vCPUs (AMD EPYC).", "The learned potential PET-OMat, relaxation, and quasi-harmonic phonons in supercells (64-atom unit cell): 6.8 min on 16 vCPUs (AMD EPYC).", "r²SCAN single point, 30 runs: from 7 s (64 atoms, 54 k-points) to 70 s (128 atoms, 12 k-points) on 16 vCPUs, summing to 12 min.", "Together these used 8.4 vCPU-hours."]}}